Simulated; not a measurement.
{"formula": "KBBr4", "space_group": "Pmn2_1", "property": "relaxed structure and formation energy", "method": {"name": "r²SCAN+rVV10", "program": "dft"}, "notes": ["The hull is built from a list of measured and predicted phases of these elements, in the same method. Most of those were relaxed by a learned potential and then loosely by DFT, which in a few left the potential's cell as it was.", "A label such as Br1 counts that element's sites, in the structure's order.", "The gap of a halide in r²SCAN+rVV10 is typically 25 to 35% too narrow, by our tests."], "caution": "Some of these results are doubtful; see the notes after them.", "structure": {"cell": {"a": 9.371, "b": 5.944, "c": 6.551}, "sites": [["K", "2a", 0, 0.2112, 0], ["B", "2a", 0, 0.8376, 0.5349], ["Br", "2a", 0, 0.1777, 0.5147], ["Br", "2a", 0, 0.7176, 0.2454], ["Br", "4b", 0.1736, 0.7346, 0.6939]], "relaxed_in": "r²SCAN+rVV10", "before_relaxation": {"source": "a calculated one from the Open Quantum Materials Database", "space_group": "Pmn2_1", "cell": {"a": 9.799, "b": 6.409, "c": 6.683}, "sites": [["K", "2a", 0, 0.2215, 0], ["B", "2a", 0, 0.797, 0.4931], ["Br", "2a", 0, 0.1148, 0.513], ["Br", "2a", 0, 0.7238, 0.1963], ["Br", "4b", 0.1669, 0.6785, 0.6321]]}}, "values": {"formation_energy_eV_per_atom": -1.045, "energy_above_hull_meV_per_atom": 15, "cohesive_energy_eV_per_atom": 3.24, "band_gap_eV": 5.13, "gap_is_direct": true, "least_direct_gap_eV": 5.13, "density_g_per_cm3": 3.36, "volume_Å3_per_atom": 30.4, "magnetic_order": "none", "dimensions_of_bonding": 3, "is_polar": true, "nearest_neighbours_Å": {"B–Br": 2.03, "K–Br": 3.19}, "neighbours": {"K": "10 Br (6 at 3.19 to 3.41 and 4 at 3.83 to 4.04 Å)", "B": "4 Br at 2.03 Å", "Br1": "1 B at 2.03 Å and 2 K at 3.19 and 3.38 Å", "Br2": "1 B at 2.03 Å and 2 K at 3.35 and 3.41 Å", "Br3": "1 B at 2.03 Å and 3 K (1 at 3.33, 1 at 3.83 and 1 at 4.04 Å)"}, "shortest_distances_of_other_pairs_Å": {"K–B": 3.77}, "lowest_mixture_of_other_formulas": [{"formula": "BBr3", "space_group": "P6_3/m", "share_of_atoms": 0.667, "formation_energy_eV_per_atom": -0.555, "structure_is_from": "the Materials Project"}, {"formula": "KBr", "space_group": "Fm-3m", "share_of_atoms": 0.333, "formation_energy_eV_per_atom": -1.979, "structure_is_from": "the Materials Project"}], "energy_above_that_mixture_meV_per_atom": -15}, "notes_on_the_results": {"notes": ["DFT reaches this structure both by itself and after a learned potential has taken the relaxation's first steps. No distortion of lower symmetry was looked for, except any that an order of spins or orbitals brings, so the crystal may be unstable against one.", "The crystal's relaxation moved far from the starting structure.", "The formation energy is relative to bcc K, α-rhombohedral B and solid Br₂.", "The crystal lies 15 meV per atom above another structure of this formula, one built by analogy with a form of KGaBr₄, in space group R3c. That structure has a formation energy of −1.060 eV per atom and 29.9 Å³ per atom, and is listed with 36 atoms in its primitive cell. On its own mesh of k-points, that structure's gap is 5.2 eV in r²SCAN+rVV10.", "No moments survive from a start with parallel spins.", "The band gap is direct, at the zone-boundary point k = (0, 0.5, 0). The valence bands are as high at a point near k = (0, 0.5, 0.3), to within 0.01 eV. Here k is in the reciprocal axes of the conventional cell."], "on_the_method": {"known_error": "On compounds with a large volume per atom in our tests, it missed measured formation enthalpies by 0.06 eV per atom and volumes by 1.7% on average. Its competing phases and elements may have used any of our builds. Put on one zero, their energies agreed within 0.13 meV per atom in nine of ten, but about one magnetic run in fifty ended in another state."}}, "run_times": {"relaxation_and_ground_state": ["The learned potential PET-MAD, first guess at the structure, which DFT may not use (12 atoms): 10 s on 4 vCPUs (AMD EPYC).", "r²SCAN+rVV10 single point, 3 runs (12 atoms): from 23 s to 27 s (both of those: 24 k-points, spin-polarised) on 4 vCPUs (Intel Xeon), summing to 76 s.", "r²SCAN+rVV10 relaxation, 3 runs (12 atoms): from 14 s (24 k-points, 2 steps) to 32 s (24 k-points, 7 steps) on 4 vCPUs (Intel Xeon), summing to 73 s.", "r²SCAN+rVV10 single point with band energies (12 atoms, 24 k-points, bands at 67 k-points): 11 s on 16 vCPUs (Intel Xeon).", "r²SCAN+rVV10 single point with band energies, 2 runs (12 atoms, 24 k-points): 17 s (bands at 10 k-points) and 24 s (bands at 22 k-points) on 4 vCPUs (Intel Xeon).", "Together these used 16 vCPU-minutes."]}}